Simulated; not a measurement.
{"formula": "La2AgAl4Ge3", "space_group": "P-4m2", "property": "optical response and colour of a metal", "method": {"name": "r²SCAN", "program": "dft", "known_error": "In our tests on 21 metals, its reflectance near 633 nm missed the measured one by 4 percentage points in the median, but by 19 to 28 in copper, TiN and AuAl₂, and in an earlier test by 38 in VN."}, "notes": ["The spectrum is that of independent particles, without local fields or spin–orbit coupling. The free electrons' damping isn't calculated, but taken as 0.1 eV. The transitions between bands are smeared by 0.1 eV, and their lifetimes, which would smooth peaks and dips, are left out.", "A reflectance is a flat surface's at normal incidence, and the colour is that of its mirror reflection in daylight. They and ε are means over polarisations. The film is free-standing and has that mean ε, and the sunlight is AM1.5G. The sphere is far smaller than the wavelength, and a value for a range is a mean over photon energy. The dip is the lowest clear local minimum from 390 to 750 nm, and its place is only rough.", "r²SCAN misplaces the f levels of La, so the transitions from or to them are unreliable.", "The lowest plasmon is taken as the first energy at which ε₁ rises through zero with an ε₂ under 2, or under 5 if that zero is sharp. The strongest peak of energy loss can lie far higher. Over 8 eV ε₁ often grazes zero, so the plasmon can be many eV wide, and another zero could have counted. Its energy hasn't been tested against measurement."], "structure": {"cell": {"a": 4.311, "c": 11.176}, "sites": [["La", "2g", 0, 0.5, 0.2462], ["Ag", "1a", 0, 0, 0], ["Al", "1c", 0.5, 0.5, 0.5], ["Al", "1d", 0, 0, 0.5], ["Al", "2g", 0, 0.5, 0.8697], ["Ge", "1b", 0.5, 0.5, 0], ["Ge", "2g", 0, 0.5, 0.6376]], "relaxed_in": "r²SCAN", "starting_structure": "a calculated one from the Alexandria database"}, "values": {"unscreened_plasma_energy_of_free_electrons_eV": 3.93, "least_unscreened_plasma_energy_over_polarisations_eV": 3.71, "polarisation_of_plasmon_and_onset": "along c", "lowest_plasmon_eV": 14.08, "interband_onset_eV": null, "reflectance_percent": {"450 nm": 54, "550 nm": 57, "633 nm": 63, "650 nm": 64}, "permittivity_at_633_nm": {"ε1": -8.1, "ε2": 22}, "dip_in_reflectance": {"wavelength_nm": 440, "reflectance_percent": 54}, "interband_ε2": {"0.5 eV": 113, "0.75 eV": 64, "1 eV": 48, "1.25 eV": 34, "1.5 eV": 30, "2 eV": 21, "3 eV": 19, "5 eV": 7.1}, "plasmonic_quality_−ε1/ε2_at_633_nm": 0.37, "colour_CIELAB": {"L*": 81, "a*": 2, "b*": 3, "C*": 4}, "sunlight_absorbed_by_an_opaque_piece_percent": 35, "daylight_through_a_10_nm_film_percent": 22, "width_of_hyperbolic_range_eV": 0.0, "absorption_of_a_small_sphere_in_water_um2_per_um3": {"400 to 700 nm": 14, "700 to 1350 nm": 4.1}, "mean_interband_ε2_from_800_to_2500_nm": 53}, "ground_state": {"method": "r²SCAN", "program": "dft", "energy_above_hull_meV_per_atom": 135, "magnetic_order": "none"}, "notes_on_the_results": {"notes": ["The free electrons' plasma energy is 3.93 eV (3.7 across c and 4.3 along c). The plasmon is given for light polarised along c, where the crystal conducts best. With the transitions between bands, the lowest plasmon lies at 14.08 eV, where that polarisation's ε₁ rises through zero and ε₂, with the free electrons' part, is 0.28.", "For light polarised along c, the ε₂ of the transitions between bands is already over 1 at 0.3 eV, the lowest energy that is looked at, so no onset is given. A clear window, in which it stays under 1 just above the plasmon, is looked for only where the plasmon lies under 5 eV.", "At 633 nm, depending on the polarisation, it reflects 62% across c and 65% along c, a contrast of 3 points.", "The absorption of a small sphere of it in water has no strong, clear peak between 0.5 and 5 eV, but rises to 69 μm² per μm³ by 5 eV. The sphere's plasmon needs ε₁ near −3.5 and a small ε₂."]}, "run_times": {"this_property": ["r²SCAN single point with independent-particle optics (10 atoms, 294 k-points, 147-point k-mesh for the optics, 133 bands, k·p interpolation between the k-points): 64 s on 4 vCPUs (AMD EPYC)."]}}